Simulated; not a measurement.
{"material": "amorphous Al₀.₇Be₀.₃O₁.₃₅ on 4H-SiC", "family": "amorphous insulators on GaN and silicon carbide", "design": {"channel": "4H-SiC", "host": "Al", "guest": "Be", "share": 0.3, "nitrogen": 0}, "what": "one cell of amorphous Al₀.₇Be₀.₃O₁.₃₅", "formula": "Al40Be17O77", "method": "Quenched from the melt with the learned potential PET-MAD, which also gave the vibrations, and relaxed with its cell in r²SCAN (our DFT code). The gap with vibrations is from one snapshot, so its difference from the gap at rest is noisy. A gap is at Γ. It passes over one filled level for every 20 anions, and up to as many empty ones that are spread over fewer than ten atoms. Our DFT code is version 0.2.0, and VASP is version 6.6.1, in our patched build r10. PET-MAD gives forces in two ways, as the gradient of its energy and by a quicker direct prediction, which needn't agree with it. This cell was quenched with the gradient, and the glasses in the method's own check against measurements with the direct forces. The optical permittivity is from r²SCAN in VASP.", "check_against_measurements": {"summary": "Barriers for holes were compared with 18 photoemission values from three groups, mostly of simple oxides on GaN. A change of insulator within one group's values was 0.63 eV off, against 1.03 eV for predicting no change, but among the metal oxides alone it was hardly better than predicting no change. Barriers for electrons failed the same check (1.6 eV off, no better than no change), and oxynitrides, the interface's own dipole and the other properties are unchecked.", "properties": {"barrier for holes": {"bar": "missed, with an error in a change of 0.63 eV, where 0.5 was allowed and predicting no change gives 1.03", "least_change_taken_as_resolved": "0.65 eV"}}, "failed": {"barrier for electrons": "an error in a change of 1.63 eV, against a bar of 0.50 and 1.60 for predicting no change"}}, "known_limit": "Against 12 measured cases on GaN and SiC, ten of this method's conduction edges were within about 0.8 eV, as often high as low. MgO's was about 3 eV too low, and that of an oxide of Al and Ti 1.5 eV too high. So a change in the barrier for electrons between insulators was no better than predicting none.", "caveats": ["By our own rule, a cell is partly crystallised if its cations' strongest Bragg peak is over half a perfect crystal's. Glassy ones have 0.15 to 0.4 of it, and some lie between.", "The hybrid's gaps of these glasses can miss those of real films by about 2 eV either way. Silica's is 9.9 eV against a measured 8.9 (Afanas'ev and Stesmans, 2000), and MgO's barriers on GaN are 2.3 eV for holes and 0.1 for electrons, against a measured 1.2 and 2.8 (Supardan and colleagues, 2019)."], "quench_ps": 13.8, "partly_crystallised": false, "density_g_cm3": 2.869, "optical_permittivity_zz": 2.71, "gap_ev": {"r2scan": 4.368, "hse06": 5.428, "dielectric_dependent_pbe0": 7.351, "dielectric_dependent_pbe0_with_vibrations": 7.123}, "cations": {"Al": {"anions_around": 4.45, "median_bond_angstrom": 1.8}, "Be": {"anions_around": 3.412, "median_bond_angstrom": 1.575}}, "largest_force_left_ev_angstrom": 0.045, "structure_from_learned_potential": {"lattice_angstrom": [[11.277, 0.0, 0.0], [0.0, 11.277, 0.0], [0.0, 0.0, 11.277]], "sites_fractional": [["Al", 0.1798, 0.0844, 0.1803], ["Al", 0.6802, 0.8258, 0.658], ["O", 0.7897, 0.7844, 0.3924], ["O", 0.2154, 0.9293, 0.496], ["O", 0.0104, 0.9987, 0.6508], ["O", 0.9721, 0.3592, 0.2286], ["Be", 0.6333, 0.439, 0.8346], ["Be", 0.9486, 0.0767, 0.7632], ["Al", 0.1098, 0.2761, 0.8942], ["O", 0.8131, 0.1209, 0.3181], ["O", 0.3839, 0.9986, 0.8571], ["Al", 0.0951, 0.6426, 0.4953], ["O", 0.9828, 0.9502, 0.3801], ["Be", 0.6948, 0.0539, 0.2811], ["O", 0.7854, 0.6994, 0.6255], ["O", 0.1493, 0.4144, 0.8321], ["Al", 0.9217, 0.6697, 0.1142], ["O", 0.8465, 0.3367, 0.6861], ["Al", 0.0816, 0.4841, 0.7138], ["O", 0.0699, 0.3525, 0.0314], ["O", 0.3164, 0.2876, 0.5502], ["O", 0.6858, 0.9289, 0.9913], ["O", 0.9847, 0.7474, 0.5151], ["Al", 0.3468, 0.2482, 0.0536], ["O", 0.6064, 0.4865, 0.1415], ["O", 0.2434, 0.1898, 0.9088], ["O", 0.3042, 0.7235, 0.2298], ["Be", 0.5524, 0.2197, 0.8511], ["Al", 0.9787, 0.9638, 0.0195], ["O", 0.1275, 0.0171, 0.045], ["O", 0.4271, 0.6229, 0.0685], ["Be", 0.4293, 0.6738, 0.1939], ["Al", 0.0462, 0.8986, 0.7678], ["O", 0.7612, 0.715, 0.1238], ["O", 0.3861, 0.483, 0.6967], ["Al", 0.0718, 0.9982, 0.5055], ["Be", 0.1019, 0.2066, 0.375], ["Al", 0.2684, 0.8489, 0.3531], ["Al", 0.4681, 0.473, 0.0331], ["O", 0.8007, 0.1374, 0.9524], ["O", 0.3096, 0.8587, 0.0375], ["O", 0.4157, 0.9094, 0.6353], ["Al", 0.7042, 0.0305, 0.8694], ["Al", 0.9418, 0.7982, 0.3694], ["O", 0.384, 0.0863, 0.0747], ["Al", 0.2986, 0.5679, 0.6], ["Al", 0.2489, 0.966, 0.9458], ["Al", 0.124, 0.3569, 0.1915], ["O", 0.0564, 0.3927, 0.5861], ["Al", 0.7935, 0.1437, 0.1061], ["O", 0.5232, 0.5014, 0.8822], ["Be", 0.9258, 0.3567, 0.5727], ["Be", 0.8471, 0.4523, 0.7893], ["Al", 0.5669, 0.4195, 0.4295], ["O", 0.5984, 0.5549, 0.4895], ["Al", 0.4576, 0.7968, 0.5348], ["O", 0.5621, 0.3425, 0.5756], ["O", 0.8594, 0.5253, 0.1619], ["O", 0.6546, 0.3215, 0.3325], ["O", 0.9822, 0.7624, 0.7477], ["O", 0.396, 0.6808, 0.61], ["O", 0.2194, 0.6287, 0.9356], ["O", 0.2682, 0.0927, 0.6591], ["Al", 0.8413, 0.2426, 0.8413], ["O", 0.771, 0.5664, 0.3489], ["Be", 0.7218, 0.6417, 0.7565], ["Be", 0.7135, 0.888, 0.4501], ["Al", 0.6288, 0.3327, 0.1698], ["Al", 0.7114, 0.6588, 0.4701], ["O", 0.9933, 0.5931, 0.9944], ["O", 0.5989, 0.7015, 0.7298], ["Be", 0.1075, 0.4312, 0.4582], ["Al", 0.5411, 0.8506, 0.2895], ["O", 0.5754, 0.1108, 0.9229], ["O", 0.6437, 0.9528, 0.3482], ["O", 0.0273, 0.532, 0.4023], ["O", 0.6111, 0.793, 0.5141], ["O", 0.7974, 0.1021, 0.7444], ["Be", 0.3591, 0.9443, 0.1397], ["Al", 0.9431, 0.6632, 0.8647], ["O", 0.417, 0.7458, 0.8463], ["O", 0.757, 0.9426, 0.5732], ["O", 0.2416, 0.502, 0.471], ["O", 0.1835, 0.9047, 0.823], ["Be", 0.7634, 0.0695, 0.6127], ["Al", 0.3323, 0.1294, 0.7945], ["Al", 0.5442, 0.0365, 0.063], ["Be", 0.2257, 0.1841, 0.5696], ["O", 0.7773, 0.2991, 0.122], ["O", 0.0093, 0.7192, 0.2401], ["O", 0.441, 0.2374, 0.7706], ["O", 0.6482, 0.108, 0.1628], ["Al", 0.1756, 0.4938, 0.9912], ["O", 0.7215, 0.5053, 0.7624], ["O", 0.4364, 0.3972, 0.3517], ["Al", 0.7671, 0.7991, 0.9947], ["O", 0.1157, 0.1516, 0.4956], ["Al", 0.1639, 0.6502, 0.2487], ["O", 0.0619, 0.1301, 0.2729], ["O", 0.495, 0.9175, 0.1587], ["Al", 0.426, 0.3391, 0.6534], ["O", 0.9028, 0.0331, 0.1395], ["O", 0.2623, 0.9677, 0.2462], ["O", 0.7875, 0.7042, 0.8705], ["O", 0.7295, 0.1852, 0.5443], ["O", 0.1518, 0.6058, 0.6405], ["Be", 0.9164, 0.7348, 0.6312], ["O", 0.1768, 0.7231, 0.3941], ["Al", 0.772, 0.243, 0.4035], ["O", 0.5015, 0.3067, 0.0724], ["Be", 0.9421, 0.0544, 0.2798], ["Al", 0.3344, 0.716, 0.9787], ["O", 0.9531, 0.979, 0.8657], ["O", 0.5572, 0.6971, 0.2558], ["Al", 0.6895, 0.6043, 0.2093], ["Be", 0.2962, 0.9689, 0.6015], ["O", 0.997, 0.2007, 0.8171], ["O", 0.8705, 0.356, 0.4457], ["O", 0.8591, 0.3817, 0.9156], ["O", 0.1616, 0.3321, 0.36], ["O", 0.4196, 0.8455, 0.3938], ["O", 0.9476, 0.5419, 0.761], ["O", 0.3162, 0.4058, 0.0162], ["O", 0.6201, 0.9281, 0.7671], ["O", 0.6557, 0.2975, 0.8044], ["Al", 0.4725, 0.6167, 0.7653], ["Al", 0.4644, 0.8853, 0.7853], ["O", 0.9284, 0.8138, 0.0216], ["Al", 0.899, 0.4713, 0.3199], ["Al", 0.9028, 0.3976, 0.0746], ["Al", 0.3057, 0.3711, 0.4153], ["O", 0.1637, 0.5131, 0.1706], ["Al", 0.6957, 0.3026, 0.6483], ["O", 0.2313, 0.2351, 0.1632]]}, "structure_after_r2scan": {"lattice_angstrom": [[11.378, -0.031, -0.083], [-0.031, 11.295, -0.182], [-0.083, -0.182, 11.103]], "sites_fractional": [["Al", 0.183, 0.0865, 0.1771], ["Al", 0.6782, 0.8233, 0.6592], ["O", 0.786, 0.7849, 0.3895], ["O", 0.2115, 0.9329, 0.4943], ["O", 0.0074, 0.9985, 0.6486], ["O", 0.971, 0.3505, 0.2341], ["Be", 0.6416, 0.4358, 0.839], ["Be", 0.9455, 0.074, 0.7649], ["Al", 0.1072, 0.2773, 0.8942], ["O", 0.814, 0.125, 0.315], ["O", 0.3773, 0.0013, 0.861], ["Al", 0.0963, 0.6476, 0.4968], ["O", 0.9776, 0.952, 0.379], ["Be", 0.6946, 0.0562, 0.2835], ["O", 0.7851, 0.695, 0.6185], ["O", 0.1464, 0.4145, 0.8342], ["Al", 0.9301, 0.6634, 0.1127], ["O", 0.8537, 0.3296, 0.6893], ["Al", 0.0839, 0.4863, 0.7146], ["O", 0.0639, 0.3511, 0.0327], ["O", 0.3154, 0.2872, 0.5542], ["O", 0.7075, 0.9208, 0.9844], ["O", 0.9851, 0.7513, 0.5124], ["Al", 0.3402, 0.2562, 0.0541], ["O", 0.6061, 0.4881, 0.1431], ["O", 0.2425, 0.198, 0.9115], ["O", 0.3036, 0.7261, 0.227], ["Be", 0.5553, 0.2183, 0.857], ["Al", 0.9773, 0.958, 0.0183], ["O", 0.1276, 0.012, 0.0402], ["O", 0.4314, 0.6254, 0.0664], ["Be", 0.4285, 0.6768, 0.1942], ["Al", 0.0443, 0.8968, 0.7608], ["O", 0.7687, 0.7069, 0.1207], ["O", 0.3865, 0.487, 0.7008], ["Al", 0.07, 0.0017, 0.5043], ["Be", 0.099, 0.2074, 0.3754], ["Al", 0.2679, 0.8528, 0.353], ["Al", 0.4683, 0.4734, 0.0316], ["O", 0.8001, 0.1393, 0.9575], ["O", 0.3086, 0.8586, 0.0336], ["O", 0.4094, 0.9095, 0.6365], ["Al", 0.7056, 0.0271, 0.8734], ["Al", 0.9366, 0.8003, 0.3676], ["O", 0.377, 0.0959, 0.0824], ["Al", 0.2986, 0.5717, 0.6042], ["Al", 0.2423, 0.9561, 0.9379], ["Al", 0.1203, 0.3579, 0.1932], ["O", 0.0588, 0.3913, 0.5861], ["Al", 0.7938, 0.1425, 0.1134], ["O", 0.5334, 0.5017, 0.8833], ["Be", 0.929, 0.3541, 0.5748], ["Be", 0.852, 0.447, 0.7879], ["Al", 0.5607, 0.4154, 0.4297], ["O", 0.5987, 0.554, 0.4799], ["Al", 0.4558, 0.7983, 0.5321], ["O", 0.5592, 0.3471, 0.5797], ["O", 0.8788, 0.5226, 0.1601], ["O", 0.6506, 0.3197, 0.3335], ["O", 0.9783, 0.7607, 0.7455], ["O", 0.4002, 0.6802, 0.6047], ["O", 0.2267, 0.627, 0.9295], ["O", 0.265, 0.0957, 0.6627], ["Al", 0.838, 0.2397, 0.843], ["O", 0.7724, 0.5673, 0.3425], ["Be", 0.7263, 0.6301, 0.7452], ["Be", 0.7113, 0.8878, 0.451], ["Al", 0.628, 0.3347, 0.1697], ["Al", 0.7092, 0.6585, 0.4651], ["O", 0.0116, 0.5939, 0.9911], ["O", 0.6065, 0.6937, 0.7284], ["Be", 0.1086, 0.4326, 0.46], ["Al", 0.5383, 0.8595, 0.2876], ["O", 0.5751, 0.106, 0.9262], ["O", 0.644, 0.9572, 0.3506], ["O", 0.0279, 0.5328, 0.4055], ["O", 0.6082, 0.7922, 0.5126], ["O", 0.7969, 0.0979, 0.7476], ["Be", 0.3558, 0.945, 0.1391], ["Al", 0.9492, 0.6636, 0.865], ["O", 0.4242, 0.7475, 0.8464], ["O", 0.7539, 0.9422, 0.5766], ["O", 0.2428, 0.5002, 0.4739], ["O", 0.1849, 0.8957, 0.8072], ["Be", 0.7581, 0.0729, 0.6138], ["Al", 0.3318, 0.1338, 0.7999], ["Al", 0.5293, 0.0553, 0.0707], ["Be", 0.2231, 0.1865, 0.5734], ["O", 0.7749, 0.2997, 0.1259], ["O", 0.0134, 0.7224, 0.242], ["O", 0.4421, 0.2397, 0.7774], ["O", 0.6468, 0.1101, 0.1657], ["Al", 0.1694, 0.5014, 0.9917], ["O", 0.7202, 0.4885, 0.7429], ["O", 0.4313, 0.3889, 0.35], ["Al", 0.7734, 0.7877, 0.9897], ["O", 0.112, 0.1544, 0.498], ["Al", 0.1662, 0.6521, 0.2505], ["O", 0.0644, 0.1254, 0.2712], ["O", 0.4925, 0.9263, 0.1558], ["Al", 0.4262, 0.3405, 0.6596], ["O", 0.9019, 0.0281, 0.1389], ["O", 0.262, 0.9696, 0.2457], ["O", 0.7919, 0.6849, 0.8674], ["O", 0.7267, 0.1908, 0.5475], ["O", 0.1523, 0.6091, 0.6437], ["Be", 0.9135, 0.7348, 0.6262], ["O", 0.1853, 0.7218, 0.3991], ["Al", 0.7691, 0.2463, 0.406], ["O", 0.5007, 0.3062, 0.0684], ["Be", 0.944, 0.0527, 0.278], ["Al", 0.3391, 0.7154, 0.976], ["O", 0.956, 0.9758, 0.8642], ["O", 0.5575, 0.706, 0.2533], ["Al", 0.6853, 0.611, 0.2095], ["Be", 0.2907, 0.9696, 0.6057], ["O", 0.9937, 0.1981, 0.8213], ["O", 0.8659, 0.3616, 0.4497], ["O", 0.854, 0.384, 0.9174], ["O", 0.159, 0.3312, 0.3622], ["O", 0.4193, 0.8535, 0.3921], ["O", 0.9482, 0.5389, 0.7589], ["O", 0.3162, 0.4119, 0.0194], ["O", 0.6141, 0.9262, 0.7667], ["O", 0.659, 0.2932, 0.8091], ["Al", 0.48, 0.6161, 0.7663], ["Al", 0.4608, 0.8893, 0.7875], ["O", 0.9348, 0.8035, 0.0139], ["Al", 0.9005, 0.4712, 0.3201], ["Al", 0.9029, 0.3887, 0.077], ["Al", 0.3036, 0.3678, 0.4177], ["O", 0.1617, 0.5134, 0.1732], ["Al", 0.6979, 0.3211, 0.6519], ["O", 0.2265, 0.2397, 0.1631]]}, "run_times": ["r²SCAN and HSE06 on the channel's crystal in our DFT code (8 atoms): 8 s on 16 vCPUs (Intel Xeon).", "melt and quench of the insulator on the channel with PET-MAD, 10 runs (300 atoms): 717 to 1,975 s each on 16 vCPUs (AMD EPYC, Intel Xeon).", "r²SCAN relaxation of the stack in our DFT code, 10 runs (396 atoms): 125 to 589 s each on 16 vCPUs (AMD EPYC, Intel Xeon).", "melt, quench and vibrations of the glass with PET-MAD, on its energy's gradient, 6 runs (134 atoms): 3,605 to 5,161 s each on 4 vCPUs (AMD EPYC).", "r²SCAN relaxation of the glass in our DFT code, 6 runs (134 atoms): 133 to 531 s each on 16 vCPUs (AMD EPYC, Intel Xeon).", "levels of the glass in our DFT code, once with HSE06 and twice with dielectric-dependent PBE0, 6 runs (134 atoms): 140 to 253 s each on 16 vCPUs (AMD EPYC)."]}